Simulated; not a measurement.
{"formula": "Rb2MnVF6", "space_group": "Fm-3m", "property": "magnetic ordering temperature, exchange couplings and magnons", "method": {"name": "r²SCAN+U (U = 1.7 eV on Mn and 1 eV on V) fit to collinear orders' energies, with a classical Monte Carlo", "program": "The DFT code and UppASD 6.0.2", "known_error": "On oxides and fluorides with a U it was mostly too low, and came within a quarter of the measured ordering temperature for 7 of 9 in our first test but only 1 of 11 in a second, where it gave 0.1 to 2 times the measured one, and it was far too high for a ferromagnetic iodide."}, "notes": ["The couplings are from the energies of collinear orders, with the relaxed crystal held. 11 runs were made, in cells of up to 20 atoms. The k-meshes have 32 to 64 points.", "In a ferrimagnet the Curie–Weiss temperature describes only the susceptibility far above the transition, and says little about the transition itself.", "The magnons are from linear spin-wave theory without anisotropy.", "The Curie–Weiss temperature is much rougher than an ordering temperature, and can have the wrong sign where couplings compete.", "A coupling's neighbours are the number of such pairs that an atom of its first site has, on average.", "With a U the couplings and magnons may still be too strong. Classical spins order too low, which can hide that in the temperature.", "The remaining notes are on the crystal's structure and ground state.", "In our tests on five chlorides and bromides, the gap in r²SCAN with a U was up to 1.5 eV too narrow. We have tested no fluoride, whose gap may be several eV too narrow.", "r²SCAN+U can choose the wrong magnetic order, or give one to a crystal that really has none."], "structure": {"cell": {"a": 8.425}, "sites": [["Rb", "8c", 0.25, 0.25, 0.25], ["Mn", "4a", 0, 0, 0], ["V", "4b", 0.5, 0.5, 0.5], ["F", "24e", 0.2513, 0, 0]], "relaxed_in": "r²SCAN+U (U = 1.7 eV on Mn and 1 eV on V)", "starting_structure": "a calculated one from the Alexandria database"}, "values": {"curie_temperature_K": 3.9, "mean_field_temperature_K": 6.3, "curie_weiss_temperature_K": -8.1, "model_keeps_the_order": true, "magnon_bandwidth_meV": 0.98, "spin_wave_stiffness_meV_Å2": 5.2, "exchange_stiffness_pJ_per_m": 0.03, "mean_spins_with_what_they_induce_μB": {"Mn": 5.0, "V": 3.0}, "chief_couplings": [{"pair": "Mn–V", "distance_Å": 4.21, "neighbours": 6, "spins": "opposed", "J_meV": -0.33}, {"pair": "V–V", "distance_Å": 5.96, "neighbours": 12, "spins": "parallel", "J_meV": -0.03}, {"pair": "V–V", "distance_Å": 8.43, "neighbours": 6, "spins": "parallel", "J_meV": -0.01}, {"pair": "Mn–Mn", "distance_Å": 8.43, "neighbours": 6, "spins": "parallel", "J_meV": -0.05}]}, "ground_state": {"method": "r²SCAN+U", "program": "dft", "energy_above_hull_meV_per_atom": 2, "magnetic_order": "ferrimagnetic"}, "notes_on_the_results": {"notes": ["They are fitted to E = −Σ J e·e over pairs of unit vectors, so a positive J favours parallel spins. There are 6 couplings, out to 8.4 Å, which take in those of longer bonds. Of the couplings, 2 are too small to tell from none, and taken as none. The fit misses the energies by 0.01 meV per spin, where those energies span 2.0 meV per spin.", "All of one atom's couplings add up to: Mn +1.70, V +1.56 meV. In such a sum each counts as positive where it favours this order. In the model, parallel spins lie 2.0 meV per spin above this order, with the structure held.", "In the model this order is stable against every small turn, so no spiral, canting or other order lies lower.", "With the same couplings, quantum spins that all had one S would have mean-field and Curie–Weiss temperatures (S + 1)/S times as large as these classical ones. But the model's moments differ in size, and if the real spins do too, no such factor holds."]}, "run_times": {"this_property": ["r²SCAN+U single point, 11 runs (spin-polarised): from 9 s (10 atoms, 4×4×4 k-mesh) to 25 s (20 atoms, 32 k-points) on 4 vCPUs (Intel Xeon), summing to 3.1 min.", "UppASD, classical Heisenberg Monte Carlo temperature scan with the model's ground state and spin waves (2 spins and 18 couplings per cell, supercells of some thousands of spins): 19 s on 16 vCPUs (Intel Xeon).", "Together these used 17 vCPU-minutes."]}}